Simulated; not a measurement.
{"formula": "Ag2HgGeS4", "space_group": "I-42m", "property": "surface energy and band edges", "of": {"face": "(0 0 1)", "termination": "half a plane of Ag, with 2 S at 1.56 Å beneath it as cut"}, "method": {"name": "r²SCAN on a slab, with HSE06 for the band edges that are marked so", "program": "dft", "known_error": "In our tests on ten faces, ionisation energies were on average 0.4 eV off in HSE06 and 0.8 in r²SCAN, and up to 1.1 and 1.7 too low (MgO), and seven faces' affinities 0.3 and 0.4 eV off on average, and up to 0.9 and 1.2; the surface energy is untested."}, "notes": ["The cut leaves half of one plane on each side, and a face that ends in a whole plane can have very different values.", "The cut breaks 12.6 Ag–S (2.54 Å) bonds per nm², for the two new faces together.", "The slab is bare and stoichiometric. A learned potential (PET-OMat) chose its cut and starting positions, from which r²SCAN relaxed it, with its middle held. A reconstruction may have been missed.", "The values leave out spin–orbit coupling.", "The remaining notes are on the crystal's structure and ground state.", "r²SCAN puts Cu's and Ag's filled d levels too high, so such a compound's gap is typically 0.6 to 1.1 eV too narrow, and can close."], "caution": "Some of these results are doubtful; see the notes after them.", "structure": {"cell": {"a": 5.627, "c": 11.701}, "sites": [["Ag", "4d", 0, 0.5, 0.25], ["Hg", "2a", 0, 0, 0], ["Ge", "2b", 0, 0, 0.5], ["S", "8i", 0.2232, 0.2232, 0.3837]], "relaxed_in": "r²SCAN", "starting_structure": "a calculated one from the Alexandria database", "slab": {"atoms": 32, "thickness_A": 23.4, "surface_cell": {"a": 5.63, "b": 5.63, "gamma": 90.0}}}, "values": {"surface_energy_J_per_m2": 0.29, "ionisation_energy_eV": 5.26, "electron_affinity_eV": 4.71, "ionisation_energy_hse06_eV": 5.66, "electron_affinity_hse06_eV": 4.43, "gap_at_face_eV": 0.55, "tensile_surface_stress_averaged_over_directions_N_per_m": 0.0, "outer_atoms_move_out_from_slab_middle_A": {"Ag": -1.16}}, "ground_state": {"method": "r²SCAN", "program": "dft", "energy_above_hull_meV_per_atom": 11, "magnetic_order": "none"}, "notes_on_the_results": {"notes": ["Relaxing moves Ag atoms by up to 1.2 Å, so the values are of a face that has rearranged, and may no longer end as it was cut.", "The remaining notes are on the crystal's structure and ground state.", "The crystal lies 11 meV per atom above another structure of this formula, one from the Materials Project in space group Pc."]}, "run_times": {"this_property": ["The learned potential PET-OMat, first guess at the structure, which DFT may not use (8 atoms): 11 s on 4 vCPUs (AMD EPYC).", "The learned potential PET-OMat, screening and relaxations of candidate slabs, 3 runs (at most 128 atoms): from 48 s (1 face) to 4.7 min (13 faces) on 16 vCPUs (Intel Xeon), summing to 6.9 min.", "r²SCAN relaxation in a fixed cell, 8 runs (cell with vacuum): from 18 s (24 atoms, 16 k-points, 4 steps) to 2.8 min (64 atoms, 12 k-points, 7 steps) on 16 vCPUs (AMD EPYC), summing to 10 min.", "r²SCAN single point, 9 runs: from 18 s (8 atoms, 150 k-points) to 2.5 min (8 atoms, 1,120 k-points) on 4 vCPUs (AMD EPYC), summing to 7.7 min.", "r²SCAN single point, 17 runs: from 19 s (48 atoms, 6 k-points, cell with vacuum) to 4.2 min (96 atoms, 28 k-points, cell with vacuum) on 16 vCPUs (AMD EPYC), summing to 22 min.", "r²SCAN single point with band energies, 4 runs (cell with vacuum): from 34 s (32 atoms, 25 k-points, bands at 28 k-points) to 2.1 min (64 atoms, 15 k-points, bands at 18 k-points) on 16 vCPUs (AMD EPYC), summing to 6.2 min.", "r²SCAN single point with band energies, 2 runs (8 atoms, bands at 1 k-point): 8 s (75 k-points) and 10 s (5×5×5 k-mesh) on 4 vCPUs (AMD EPYC).", "HSE06 single point with band energies (8 atoms, 75 k-points, bands at 3 k-points): 23 s on 16 vCPUs (AMD EPYC).", "HSE06 single point, 4 runs (cell with vacuum): from 45 s (24 atoms, 9 k-points) to 3.1 min (48 atoms, 6 k-points) on 16 vCPUs (AMD EPYC), summing to 8.5 min.", "Together these used 15 vCPU-hours.", "These runs were for 5 cuts of its faces together."]}}